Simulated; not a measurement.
{"formula": "Ba2NdSbO6", "space_group": "R-3", "property": "point defect", "of": {"defect": "Sb vacancy"}, "method": {"name": "DD-RSH-CAM supercell at one k-point, with the atoms held where r²SCAN left them after a search in PBEsol, and corrected for its size", "program": "Our DFT code for the hybrid's energies, with VASP 6.6.1 for the search and the defect's orbitals, our DFT code for the band gap and the permittivities, and pydefect 0.10.1 for the correction", "known_error": "This sort of defect wasn't checked systematically, but donors' levels deeper than 0.1 eV were 0.4 eV from measured ones on average, and anion vacancies' 0.2 eV. Those checks against measurement, and any on this hybrid's levels in the notes, took its energies from VASP, and weren't repeated with our DFT code's, which are used here."}, "notes": ["Charges from +3 to −5 were calculated, in a supercell of 60 atoms whose images lie 10.5 Å apart. There, at one mean-value k-point, away from Γ, VASP relaxed 70 defect structures with PBEsol, and then, with r²SCAN, the best at each charge that the defect held. A relaxation stops, often at its first step in the second functional, once it is predicted to gain under 4 meV more in the first or 8 meV in the second, and that gain is counted. One that runs out of steps may have up to 50 meV left. The size correction (after Kumagai and Oba) uses a static permittivity of 21 to 26 by axis.", "Only the nearest neighbours are listed, so longer bonds may be left out.", "In our tests on nine oxides of Zn, Cd or main-group metals, DD-RSH-CAM's gap was always wider than the measured one, by 0.7 eV on average. So this gap may be too wide, and levels may lie nearer one edge or both than is given.", "The remaining notes are on the crystal's structure and ground state.", "Nd is calculated as trivalent, with its 4f electrons held in the core, so their moment and levels are left out. Its PAW file is pslibrary's, regenerated with an added f projector that was set by agreement with VASP.", "The gap in r²SCAN is usually too narrow, but the 4f levels that are left out, above all Pr's and Tb's, can really lie inside a wide gap, and make the real one narrower still.", "The ground state's values with spin–orbit coupling are our DFT code's without it, plus the changes that VASP finds in r²SCAN, since our DFT code can't add it with our PAW files that hold 4f electrons in the core."], "caution": "Some of these results are doubtful; see the notes after them.", "values": {"host_band_gap_eV": 7.14, "stable_charges": null, "transition_levels": [{"charges": "+3/+1", "above_valence_band_eV": 2.74, "below_conduction_band_eV": 4.4}, {"charges": "+1/-1", "above_valence_band_eV": 3.08, "below_conduction_band_eV": 4.06}, {"charges": "-1/-3", "above_valence_band_eV": null, "below_conduction_band_eV": null}, {"charges": "-3/-5", "above_valence_band_eV": null, "below_conduction_band_eV": null}]}, "structure": {"cell": {"a": 6.087, "c": 14.798}, "sites": [["Ba", "6c", 0, 0, 0.251], ["Nd", "3a", 0, 0, 0], ["Sb", "3b", 0, 0, 0.5], ["O", "18f", 0.0273, 0.4727, 0.2443]], "relaxed_in": "r²SCAN", "starting_structure": "a calculated one from the Materials Project"}, "ground_state": {"method": "r²SCAN", "program": "our DFT code", "energy_above_hull_meV_per_atom": 0, "magnetic_order_without_4f_moments": "none"}, "notes_on_the_results": {"notes": ["VASP then ran DD-RSH-CAM on ten of the defect's structures and on the perfect cell, with the atoms held. Those are the states that were stable in r²SCAN or might become so, and the hybrid hasn't tested any other charge. The valence-band top is the perfect cell's highest level, moved by r²SCAN's step from its k-point to the true top, and the gap of 7.1 eV is DD-RSH-CAM's by our DFT code. These values leave out spin–orbit coupling, which hardly changes the ground state's gap. The 4f electrons of Nd are held in the core, so any band edge, level or trapping that they would bring is left out. DD-RSH-CAM's share of exact exchange falls from 100% at short range to 25% at long range, which is the inverse of the crystal's electronic permittivity, and is half way between at 0.3 Å. Our DFT code then ran each of VASP's DD-RSH-CAM supercells again, with its own PAW files, starting from VASP's spins, and sought no other spin. The hybrid's energies and forces, the potentials for its size corrections and the perfect cell's levels are all our DFT code's. VASP's runs give only the shapes and heights of the defect's orbitals, which decide whether a state counts, and the atoms' shares of the spin.", "A hybrid can put a charge's structures and spins in another order than r²SCAN does, and tends to favour bonds between anions. So any other one that r²SCAN had relaxed was to be repeated too, if by r²SCAN's differences of energy it would come within 0.2 eV of being stable in DD-RSH-CAM, or within 0.8 eV where it has more such bonds than r²SCAN's choice. That added two runs, at a charge of −1 and −3, but none of them changes the stable states.", "The level (+3/+1) lies 2.74 eV above the valence-band top and 4.40 eV below the conduction-band bottom. It takes more than one electron at once (negative U), and there the charge +2 lies 0.14 eV higher. (+1/−1) lies 3.08 eV above the valence-band top and 4.06 eV below the conduction-band bottom. It takes more than one electron at once (negative U), and there the charge 0 lies 0.11 eV higher.", "At a charge of −5, its 6 nearest O (at first 2.00 Å away) move about 0.25 Å outwards. At a charge of −3, one O atom nearby moves 1.0 Å, and then has 1 O at 1.48 Å, while one other O atom moves 0.8 Å. At a charge of −1, one O atom nearby moves 1.7 Å, and then has 2 O at 1.46 Å. At a charge of +1, one O atom nearby moves 1.6 Å, and then has 2 O at 1.44 to 1.47 Å, while one other O atom moves 1.0 Å, and 5 atoms have between them formed 3 O–O bonds of 1.44 to 1.48 Å. At a charge of +3, one O atom nearby moves 1.4 Å, and then has 2 O at 1.45 Å, while one other O atom moves 1.4 Å, and 6 atoms have between them formed 4 O–O bonds of 1.45 Å.", "At a charge of 0, DD-RSH-CAM leaves a force of 3.9 eV/Å, net of any in the perfect cell, on an atom of a localised state that misses being stable by 0.11 eV, so that state might gain up to some tenths of an eV by relaxing.", "At a charge of −2 and −3 at least one starting structure didn't settle, or rearranged the whole cell, and is left out. At a charge of −3 or above, the vacancy's holes can bond the anions around it in many ways. So further starting structures brought those anions together, or moved one towards the empty site. The most promising new structures, if any, were also relaxed in r²SCAN, and count where it finds them clearly lower. A still lower one isn't ruled out. At a charge of −5 the correction for the cell's size is 2.6 eV. It takes the charge as a point, and hasn't been tested here at so high a charge, so what rests on that state is less sure than usual.", "Separate calculations, on this crystal or similar ones, suggest that, at a charge of −3, −4 or −5, the vacancy may have a lower structure than this search found, in which an atom of another element has left its own site for the empty one. So the values that this is estimated to change most aren't given, and others may be off by some tenths of an eV. The other values and notes are for the structures that were found, which may persist behind a barrier that wasn't calculated."]}, "run_times": {"this_property": ["Our DFT code, r²SCAN DFPT permittivity and Born charges with their ground state (10 atoms, 4×4×4 k-mesh, 4×4×4 k-mesh for the field's response in a reduced basis, 8×8×8 k-mesh for the sum of the electric susceptibility): 58 s on 16 vCPUs (AMD EPYC).", "Our DFT code, RPA@r²SCAN dielectric matrix at one q-point with its ground state (10 atoms, 4 k-points, 660 empty bands, 150 eV screening cutoff): 9 s on 16 vCPUs (Intel Xeon).", "Our DFT code, DD-RSH-CAM single point (10 atoms, 3×3×3 k-mesh): 15 s on 16 vCPUs (Intel Xeon).", "Our DFT code, DD-RSH-CAM's screened stand-in single point with band energies (10 atoms, 3×3×3 k-mesh, bands at 1 k-point): 19 s on 16 vCPUs (Intel Xeon).", "Our DFT code, r²SCAN single point (10 atoms, 4×4×4 k-mesh): 4 s on 4 vCPUs (AMD EPYC).", "Our DFT code, HSE06 single point with band energies (10 atoms, 3×3×3 k-mesh, bands at 1 k-point): 17 s on 16 vCPUs (Intel Xeon).", "Our DFT code, r²SCAN single point with band energies (10 atoms, 5×5×5 k-mesh, bands at 4 k-points): 8 s on 4 vCPUs (Intel Xeon).", "Our DFT code, r²SCAN DFPT Γ-point phonons, permittivity and Born charges with their ground state (10 atoms, 4×4×4 k-mesh, 4×4×4 k-mesh for the field's response in a reduced basis, 8×8×8 k-mesh for the sum of the electric susceptibility): 2.8 min on 16 vCPUs (AMD EPYC).", "pydefect, finite-size charge corrections, 112 runs: 1 to 5 s each on 4 vCPUs, summing to 4.5 min.", "Our DFT code, DD-RSH-CAM single point of a supercell, 13 runs (1 k-point): from 2.2 min (59 atoms) to 11 min (60 atoms) on 4 vCPUs (Intel Xeon), summing to 77 min.", "Its runs, timed or not, include those on the perfect crystal, and the semilocal search for the defect's structures."]}}